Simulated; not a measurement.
{"formula": "HfCoRhAl", "space_group": "F-43m", "property": "Bader charges", "method": {"name": "r²SCAN, with Bader's analysis of the density", "program": "our DFT code", "known_error": "In our tests on over 100 crystals, our DFT code's and VASP's mean charges of an element differed by 0.01 e in the median, and by about 0.3 e at most, in perchlorates, where our DFT code's match a calculation with all the electrons."}, "notes": ["A Bader charge is not an oxidation state: in a salt it's usually smaller, and in an alloy it also counts how the atoms share the space.", "Our own script averages the atoms' charges, and gives any maximum of the density on a bond between two like atoms of a non-metal or metalloid to those atoms.", "Electrons between the atoms, as in an electride, count as an atom's unless the density has a maximum there.", "The values leave out spin–orbit coupling.", "The remaining notes are on the crystal's structure and ground state.", "r²SCAN puts the magnetic metals Cr, Fe and Co too low in energy beside many of their compounds, so one that has been made can seem unstable, most of all where that element is among its competing phases.", "r²SCAN can give a metal moments that are too large, or that the real one lacks, and can choose the wrong order."], "values": {"mean_charges_e": {"Hf": 1.61, "Co": -0.89, "Rh": -2.21, "Al": 1.49}, "mean_basin_volumes_Å3": {"Hf": 12.4, "Co": 15.7, "Rh": 22.7, "Al": 7.9}}, "structure": {"cell": {"a": 6.166}, "sites": [["Hf", "4a", 0, 0, 0], ["Co", "4c", 0.25, 0.25, 0.25], ["Rh", "4d", 0.75, 0.75, 0.75], ["Al", "4b", 0.5, 0.5, 0.5]], "relaxed_in": "r²SCAN", "starting_structure": "a calculated one from the Open Quantum Materials Database"}, "ground_state": {"method": "r²SCAN", "program": "our DFT code", "energy_above_hull_meV_per_atom": 1, "magnetic_order": "antiferromagnetic"}, "run_times": {"this_property": ["Our DFT code, r²SCAN single point with Bader charges (8 atoms, 720 k-points, spin-polarised): 88 s on 4 vCPUs (AMD EPYC)."]}}